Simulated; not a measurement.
{"formula": "K2AgPaSe4", "space_group": "P2/m", "property": "refractive index and optical absorption", "method": {"name": "r²SCAN+rVV10 by independent particles, moved to HSE06's gap, without excitons, local fields, phonons or spin–orbit coupling", "program": "dft", "known_error": "In our tests on 54 crystals with direct gaps over 1.2 eV, it missed the refractive index measured below the gap by 3% on average, while Abbe numbers were about a quarter too high, and absorption near the edge was often only half the measured."}, "notes": ["The onsets share the error of HSE06's gap. In our three tests on gaps that end in an empty f level, HSE06 without spin–orbit coupling lay 0 to 1.1 eV above the measured optical gap.", "Coordinates of k are in the reciprocal axes of the conventional cell.", "The remaining notes are on the crystal's structure and ground state.", "Few compounds of Pa have been made, so a missing competing phase is likelier than usual.", "r²SCAN+rVV10 puts Cu's and Ag's filled d levels too high, so such a compound's gap is typically 0.6 to 1.1 eV too narrow, and can close.", "With spin–orbit coupling a gap in r²SCAN+rVV10 is usually too narrow, so it needn't be nearer the real one than the gap without."], "caution": "Some of these results are doubtful; see the notes after them.", "values": {"refractive_index_at_long_wavelengths": 2.51, "electronic_permittivity": 6.28, "refractive_index_at_589_nm": 2.91, "refractive_index_at_589_nm_by_polarisation": {"along b": 2.66, "nearly perpendicular to the ab plane": 2.52, "at 8° from a": 3.55}, "birefringence_at_long_wavelengths": 0.402, "birefringence_at_589_nm": 1.034, "abbe_number": null, "onset_of_direct_absorption_at_1_per_μm_eV": 1.72, "onset_above_band_gap_eV": 0.15, "onset_of_direct_absorption_at_10_per_μm_eV": 2.03, "direct_absorption_at_589_nm_per_μm": 13, "efficiency_of_an_ideal_solar_cell_0.5_μm_thick_by_direct_absorption_percent": 25.9}, "structure": {"cell": {"a": 6.939, "b": 4.27, "c": 7.936, "beta": 108.35}, "sites": [["K", "1a", 0, 0, 0], ["K", "1e", 0.5, 0.5, 0], ["Ag", "1f", 0, 0.5, 0.5], ["Pa", "1g", 0.5, 0, 0.5], ["Se", "2m", 0.2523, 0, 0.704], ["Se", "2n", 0.2746, 0.5, 0.2925]], "relaxed_in": "r²SCAN+rVV10", "starting_structure": "a calculated one from the Alexandria database"}, "ground_state": {"method": "r²SCAN+rVV10", "program": "dft", "energy_above_hull_meV_per_atom": 40, "magnetic_order": "none"}, "notes_on_the_results": {"notes": ["Every transition is moved up by 0.86 eV, which makes the least direct gap 1.64 eV, as in HSE06. The band gap in HSE06 is 1.57 eV, and without phonons nothing is absorbed between the two.", "The transition across r²SCAN+rVV10's least direct gap, at the zone-boundary point k = (0.5, 0.5, 0), is weak: its Kane energy 2|p|²/m is 0.03 eV, as a mean over polarisations. No transition at that point up to 3.0 eV higher has a mean Kane energy of 1 eV.", "Some polarisation reaches 1 per μm at 1.66 eV, and at 2.04 eV all of them do, a spread of 0.38 eV. The first polarisation lies along a and the last nearly perpendicular to the ab plane, 88° apart.", "Up to 9 eV, the mean ε₂, smoothed by 0.1 eV, has 5 peaks, of which the lowest in energy and the most prominent are 3.8 at 2.6 eV, 5.0 at 4.3 eV, 7.4 at 5.1 eV and 6.0 at 6.5 eV.", "Light of 589 nm lies above the direct gap, so the index there is the real part of a complex one, which we haven't tested and which can change fast with the wavelength. The mean index doesn't rise from 656 nm to 486, where it is 3.05 and 2.66, so it has no Abbe number.", "Sunlight (AM1.5G) offers 26.6 mA/cm² above the band gap of 1.57 eV, of which a film 500 nm thick on a mirror, with no reflection at its front, absorbs 22.2 by direct transitions. With only the radiative loss of a perfect absorber with that gap, a film's efficiency would be 25.9%. That is as uncertain as the absorption near the edge.", "The shift exceeds the gap that it corrects, so the strength of the absorption near the edge is uncertain. If p, d or f levels of Pa form a band edge, spin–orbit coupling mixes them, which can brighten a weak or forbidden transition, though not one that parity forbids, and can shrink the spread between polarisations. r²SCAN+rVV10 misplaces the f levels of Pa, so the transitions from or to them are unreliable.", "Spin–orbit coupling, which is left out, narrows the least direct gap by 0.22 eV, and may move the onsets by as much."]}, "run_times": {"this_property": ["HSE06 single point with band energies (8 atoms, 72 k-points, bands at 6 k-points): 2.5 min on 16 vCPUs (Intel Xeon).", "r²SCAN+rVV10 single point with independent-particle optics (8 atoms, 140 k-points, 70-point k-mesh for the optics, 110 bands, k·p interpolation between the k-points): 90 s on 4 vCPUs (Intel Xeon).", "r²SCAN+rVV10 single point with independent-particle optics (8 atoms, 140 k-points, 1 k-point for the optics, 25 empty bands): 59 s on 4 vCPUs (Intel Xeon).", "Together these used 50 vCPU-minutes."]}}